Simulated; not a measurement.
{"formula": "Cu2CdGeTe2Se2", "space_group": "Fmm2", "property": "Bader charges", "method": {"name": "r²SCAN+rVV10, with Bader's analysis of the density", "program": "our DFT code", "known_error": "In our tests on over 100 crystals, our DFT code's and VASP's mean charges of an element differed by 0.01 e in the median, and by about 0.3 e at most, in perchlorates, where our DFT code's match a calculation with all the electrons."}, "notes": ["A Bader charge is not an oxidation state: in a salt it's usually smaller, and in an alloy it also counts how the atoms share the space.", "Our own script averages the atoms' charges, and gives any maximum of the density on a bond between two like atoms of a non-metal or metalloid to those atoms.", "Electrons between the atoms, as in an electride, count as an atom's unless the density has a maximum there.", "The values leave out spin–orbit coupling.", "The remaining notes are on the crystal's structure and ground state.", "r²SCAN+rVV10 puts Cu's and Ag's filled d levels too high, so such a compound's gap is typically 0.6 to 1.1 eV too narrow, and can close."], "values": {"mean_charges_e": {"Cu": 0.32, "Cd": 0.68, "Ge": 0.68, "Te": -0.35, "Se": -0.65}, "mean_basin_volumes_Å3": {"Cu": 16.1, "Cd": 22.6, "Ge": 18.8, "Te": 35.6, "Se": 29.2}}, "structure": {"cell": {"a": 8.407, "b": 8.452, "c": 11.439}, "sites": [["Cu", "8b", 0.25, 0.25, 0], ["Cd", "4a", 0, 0, 0.2255], ["Ge", "4a", 0, 0, 0.732], ["Te", "8c", 0, 0.2381, 0.8752], ["Se", "8d", 0.2285, 0, 0.6016]], "relaxed_in": "r²SCAN+rVV10", "starting_structure": "a calculated one from the Open Quantum Materials Database"}, "ground_state": {"method": "r²SCAN+rVV10", "program": "our DFT code", "energy_above_hull_meV_per_atom": 30, "magnetic_order": "none"}, "run_times": {"this_property": ["Our DFT code, r²SCAN+rVV10 single point with Bader charges (8 atoms, 432 k-points): 68 s on 4 vCPUs (AMD EPYC)."]}}